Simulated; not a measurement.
{"formula": "C4H3Br3N2", "space_group": "P-1", "property": "electric field gradients and quadrupole couplings", "method": {"name": "r²SCAN+rVV10", "program": "dft", "known_error": "In our tests on 74 crystals, 83 quadrupole couplings of various elements lay typically 10% from the measured ones, and within 25% four times in five, though small ones can be far off."}, "notes": ["The gradients are for atoms at rest. Vzz is the tensor's principal value of largest size. A coupling is the size of eQVzz/h, for the isotope's tabulated quadrupole moment Q (Stone, IAEA, INDC(NDS)-0833, 2021). A site's number counts its element's sites in the structure's order.", "Our tests had no ²H, and no ¹⁴N in a molecule. Where water or a CH₃, NH₃ or NH₄ group turns, a measured coupling is an average, and can be far smaller.", "The remaining notes are on the crystal's structure and ground state.", "In a crystal of molecules, the gap in r²SCAN+rVV10 was typically 35 to 45% narrower than by G₀W₀ in our tests."], "values": {"sites": {"C1": {"Vzz_1e21_V_per_m2": 2.42, "asymmetry": 0.23}, "C2": {"Vzz_1e21_V_per_m2": 2.16, "asymmetry": 0.32}, "C3": {"Vzz_1e21_V_per_m2": 2.89, "asymmetry": 0.42}, "C4": {"Vzz_1e21_V_per_m2": 3.95, "asymmetry": 0.07}, "C5": {"Vzz_1e21_V_per_m2": 2.07, "asymmetry": 0.27}, "C6": {"Vzz_1e21_V_per_m2": 2.71, "asymmetry": 0.46}, "C7": {"Vzz_1e21_V_per_m2": 2.36, "asymmetry": 0.24}, "C8": {"Vzz_1e21_V_per_m2": 4.05, "asymmetry": 0.14}, "H1": {"Vzz_1e21_V_per_m2": 2.73, "asymmetry": 0.09, "isotope": "2H", "quadrupole_coupling_size_MHz": 0.189, "highest_NQR_line_MHz": 0.146}, "H2": {"Vzz_1e21_V_per_m2": 2.77, "asymmetry": 0.08, "isotope": "2H", "quadrupole_coupling_size_MHz": 0.192, "highest_NQR_line_MHz": 0.148}, "H3": {"Vzz_1e21_V_per_m2": 2.72, "asymmetry": 0.09, "isotope": "2H", "quadrupole_coupling_size_MHz": 0.188, "highest_NQR_line_MHz": 0.145}, "H4": {"Vzz_1e21_V_per_m2": 2.71, "asymmetry": 0.07, "isotope": "2H", "quadrupole_coupling_size_MHz": 0.188, "highest_NQR_line_MHz": 0.144}, "H5": {"Vzz_1e21_V_per_m2": 2.64, "asymmetry": 0.09, "isotope": "2H", "quadrupole_coupling_size_MHz": 0.183, "highest_NQR_line_MHz": 0.141}, "H6": {"Vzz_1e21_V_per_m2": 2.72, "asymmetry": 0.08, "isotope": "2H", "quadrupole_coupling_size_MHz": 0.188, "highest_NQR_line_MHz": 0.145}, "N1": {"Vzz_1e21_V_per_m2": -6.32, "asymmetry": 0.1, "isotope": "14N", "quadrupole_coupling_size_MHz": 3.13, "highest_NQR_line_MHz": 2.42}, "N2": {"Vzz_1e21_V_per_m2": -7.37, "asymmetry": 0.38, "isotope": "14N", "quadrupole_coupling_size_MHz": 3.64, "highest_NQR_line_MHz": 3.08}, "N3": {"Vzz_1e21_V_per_m2": -6.24, "asymmetry": 0.09, "isotope": "14N", "quadrupole_coupling_size_MHz": 3.08, "highest_NQR_line_MHz": 2.38}, "N4": {"Vzz_1e21_V_per_m2": -7.04, "asymmetry": 0.45, "isotope": "14N", "quadrupole_coupling_size_MHz": 3.48, "highest_NQR_line_MHz": 3.0}, "Br1": {"Vzz_1e21_V_per_m2": 77.2, "asymmetry": 0.02, "Vzz_axis": "towards a neighbouring C", "isotope": "79Br", "quadrupole_coupling_size_MHz": 577, "highest_NQR_line_MHz": 288}, "Br2": {"Vzz_1e21_V_per_m2": 81.1, "asymmetry": 0.06, "Vzz_axis": "towards a neighbouring C", "isotope": "79Br", "quadrupole_coupling_size_MHz": 605, "highest_NQR_line_MHz": 303}, "Br3": {"Vzz_1e21_V_per_m2": 81.7, "asymmetry": 0.05, "Vzz_axis": "towards a neighbouring C", "isotope": "79Br", "quadrupole_coupling_size_MHz": 610, "highest_NQR_line_MHz": 305}, "Br4": {"Vzz_1e21_V_per_m2": 83.3, "asymmetry": 0.04, "Vzz_axis": "towards a neighbouring C", "isotope": "79Br", "quadrupole_coupling_size_MHz": 622, "highest_NQR_line_MHz": 311}, "Br5": {"Vzz_1e21_V_per_m2": 78.2, "asymmetry": 0.06, "Vzz_axis": "towards a neighbouring C", "isotope": "79Br", "quadrupole_coupling_size_MHz": 584, "highest_NQR_line_MHz": 292}, "Br6": {"Vzz_1e21_V_per_m2": 82.5, "asymmetry": 0.04, "Vzz_axis": "towards a neighbouring C", "isotope": "79Br", "quadrupole_coupling_size_MHz": 616, "highest_NQR_line_MHz": 308}}}, "structure": {"cell": {"a": 6.775, "b": 6.987, "c": 15.949, "alpha": 78.2, "beta": 83.35, "gamma": 89.29}, "sites": [["C", "2i", 0.0223, 0.2005, 0.1035], ["C", "2i", 0.0468, 0.2659, 0.9675], ["C", "2i", 0.1683, 0.7878, 0.9175], ["C", "2i", 0.1953, 0.685, 0.6139], ["C", "2i", 0.2379, 0.4098, 0.5326], ["C", "2i", 0.2711, 0.7049, 0.4537], ["C", "2i", 0.2955, 0.5667, 0.4036], ["C", "2i", 0.3124, 0.7181, 0.0608], ["H", "2i", 0.0924, 0.8055, 0.6012], ["H", "2i", 0.1282, 0.5732, 0.6669], ["H", "2i", 0.2994, 0.825, 0.1023], ["H", "2i", 0.3339, 0.7381, 0.6302], ["H", "2i", 0.4536, 0.74, 0.0198], ["H", "2i", 0.305, 0.5698, 0.0996], ["N", "2i", 0.1517, 0.7451, 0.0066], ["N", "2i", 0.1566, 0.234, 0.0316], ["N", "2i", 0.2326, 0.6012, 0.5377], ["N", "2i", 0.2749, 0.383, 0.4531], ["Br", "2i", 0.096, 0.1423, 0.2151], ["Br", "2i", 0.148, 0.3179, 0.8514], ["Br", "2i", 0.1955, 0.2108, 0.6304], ["Br", "2i", 0.2823, 0.9759, 0.4296], ["Br", "2i", 0.3472, 0.6084, 0.284], ["Br", "2i", 0.4094, 0.8205, 0.8485]], "relaxed_in": "r²SCAN+rVV10", "starting_structure": "a measured one from the Crystallography Open Database"}, "ground_state": {"method": "r²SCAN+rVV10", "program": "dft", "energy_above_hull_meV_per_atom": 306, "magnetic_order": "none"}, "notes_on_the_results": {"notes": ["By Löwdin's projections, Br3's p orbital along the axis of Vzz holds 1.15 electrons, and the two across it 1.93 each on average; Br4's p orbital along the axis of Vzz holds 1.12 electrons, and the two across it 1.93 each on average; Br6's p orbital along the axis of Vzz holds 1.14 electrons, and the two across it 1.93 each on average. These counts move charge from anions to cations, so they compare only between sites with like neighbours, and to about 0.03 electron. In our tests such counts followed large changes of a gradient, but not always those of about 10%."]}, "run_times": {"this_property": ["r²SCAN+rVV10 single point with electric field gradients (48 atoms, 60 k-points): 29 s on 16 vCPUs (Intel Xeon).", "r²SCAN+rVV10 single point (48 atoms, 60 k-points): 65 s on 16 vCPUs (Intel Xeon).", "Together these used 25 vCPU-minutes."]}}